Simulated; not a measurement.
{"formula": "Mo3Fe3N", "space_group": "Fd-3m", "property": "magnetocrystalline anisotropy and orbital moments", "method": {"name": "r²SCAN with spin–orbit coupling, by second variation with a local stand-in for r²SCAN's exchange–correlation kernel in the spins' response", "program": "dft", "known_error": "We haven't tested its orbital moments against measurements."}, "notes": ["Orbital moments are means over a site's atoms, within atomic spheres, in second variation, and positive where parallel to the atom's spin.", "The finest k-mesh has 125 points, with 189 empty bands and a smearing of 0.1 eV.", "An element's sites are numbered as they come in the structure.", "The remaining notes are on the crystal's structure and ground state.", "r²SCAN can give a metal moments that are too large, or that the real one lacks, and can choose the wrong order.", "r²SCAN puts the magnetic metals Cr, Fe and Co too low in energy beside many of their compounds, so this crystal's energy above the hull may be too high."], "structure": {"origin_choice": 2, "cell": {"a": 11.154}, "sites": [["Mo", "48f", 0.4318, 0.125, 0.125], ["Fe", "16c", 0, 0, 0], ["Fe", "32e", 0.2069, 0.2069, 0.2069], ["N", "16d", 0.5, 0.5, 0.5]], "relaxed_in": "r²SCAN", "starting_structure": "a calculated one from the Materials Project"}, "values": {"anisotropy_constant_MJ_per_m3": null, "spin_magnetisation_T": 1.14, "orbital_moments_μB": {"spins along a": {"Mo": 0.006, "Fe1": 0.055, "Fe2": 0.057}}}, "ground_state": {"method": "r²SCAN", "program": "dft", "energy_above_hull_meV_per_atom": 26, "magnetic_order": "ferromagnetic"}, "notes_on_the_results": {"notes": ["Spin–orbit coupling is added to the collinear state by second variation. In r²SCAN the spin moments within atomic spheres are Mo 0.08, Fe1 2.66, Fe2 2.82, N 0.04 μB.", "The crystal and its order are cubic, so to second order in the coupling no direction is favoured. The fourth-order constant that is left isn't calculated. In a metal it is usually some hundredths of a MJ/m³, but can be much more where an atom has a large orbital moment."]}, "run_times": {"this_property": ["r²SCAN single point with force-theorem magnetic anisotropy (28 atoms, 5×5×5 k-mesh, spin-polarised): 65 s on 16 vCPUs (AMD EPYC)."]}}